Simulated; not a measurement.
{"formula": "La3Mg2Pd4", "space_group": "C2/m", "property": "optical response and colour of a metal", "method": {"name": "r²SCAN", "program": "dft", "known_error": "In our tests on 21 metals, its reflectance near 633 nm missed the measured one by 4 percentage points in the median, but by 19 to 28 in copper, TiN and AuAl₂, and in an earlier test by 38 in VN."}, "notes": ["The spectrum is that of independent particles, without local fields or spin–orbit coupling. The free electrons' damping isn't calculated, but taken as 0.1 eV. The transitions between bands are smeared by 0.1 eV, and their lifetimes, which would smooth peaks and dips, are left out.", "A reflectance is a flat surface's at normal incidence, and the colour is that of its mirror reflection in daylight. They and ε are means over polarisations. The film is free-standing and has that mean ε, and the sunlight is AM1.5G. The sphere is far smaller than the wavelength, and a value for a range is a mean over photon energy. The dip is the lowest clear local minimum from 390 to 750 nm, and its place is only rough.", "r²SCAN misplaces the f levels of La, so the transitions from or to them are unreliable.", "The lowest plasmon is taken as the first energy at which ε₁ rises through zero with an ε₂ under 2, or under 5 if that zero is sharp. The strongest peak of energy loss can lie far higher. Over 8 eV ε₁ often grazes zero, so the plasmon can be many eV wide, and another zero could have counted. Its energy hasn't been tested against measurement."], "structure": {"cell": {"a": 10.404, "b": 4.458, "c": 9.167, "beta": 95.64}, "sites": [["La", "2a", 0, 0, 0], ["La", "4i", 0.3751, 0, 0.6164], ["Mg", "4i", 0.3213, 0, 0.2082], ["Pd", "4i", 0.0861, 0, 0.6337], ["Pd", "4i", 0.2863, 0, 0.9103]], "relaxed_in": "r²SCAN", "starting_structure": "a calculated one from the Alexandria database"}, "values": {"unscreened_plasma_energy_of_free_electrons_eV": 2.94, "least_unscreened_plasma_energy_over_polarisations_eV": 2.39, "polarisation_of_plasmon_and_onset": "in the direction in which the crystal conducts best", "lowest_plasmon_eV": 9.51, "interband_onset_eV": null, "reflectance_percent": {"450 nm": 41, "550 nm": 51, "633 nm": 58, "650 nm": 58}, "permittivity_at_633_nm": {"ε1": -5.4, "ε2": 13}, "dip_in_reflectance": {"wavelength_nm": 410, "reflectance_percent": 40}, "interband_ε2": {"0.5 eV": 79, "0.75 eV": 53, "1 eV": 36, "1.25 eV": 29, "1.5 eV": 20, "2 eV": 12, "3 eV": 9.2, "5 eV": 6.8}, "plasmonic_quality_−ε1/ε2_at_633_nm": 0.41, "colour_CIELAB": {"L*": 77, "a*": 3, "b*": 11, "C*": 12}, "sunlight_absorbed_by_an_opaque_piece_percent": 41, "daylight_through_a_10_nm_film_percent": 40, "width_of_hyperbolic_range_eV": 0.0, "absorption_of_a_small_sphere_in_water_um2_per_um3": {"400 to 700 nm": 24, "700 to 1350 nm": 5.6}, "mean_interband_ε2_from_800_to_2500_nm": 41}, "ground_state": {"method": "r²SCAN", "program": "dft", "energy_above_hull_meV_per_atom": 42, "magnetic_order": "none"}, "notes_on_the_results": {"notes": ["The free electrons' plasma energy is 2.94 eV (3.3 along b, 3.0 perpendicular to the ab plane and 2.4 along a). The plasmon is given for light polarised in the direction in which the crystal conducts best. That polarisation's ε₁ first rises through zero at 2.76 eV, but with an ε₂ of 8.2 that is too damped to count as a plasmon. The lowest zero that is sharp, or has little loss, is the plasmon at 9.51 eV.", "Up to 8 eV, the mean ε₂ of the transitions between bands has a local peak of 11 at 3.6 eV. For light polarised in the direction in which the crystal conducts best, the ε₂ of the transitions between bands is already over 1 at 0.3 eV, the lowest energy that is looked at, so no onset is given. A clear window, in which it stays under 1 just above the plasmon, is looked for only where the plasmon lies under 5 eV.", "At 633 nm, by axis, ε is −8.7 + 13i at 36° from c, −7.6 + 11i along b and 0.14 + 14i at 30° from a. Depending on the polarisation, the reflectance runs from 48 to 63%, a contrast of 15 points.", "The absorption of a small sphere of it in water has no strong, clear peak between 0.5 and 5 eV, but rises to 74 μm² per μm³ by 5 eV. The sphere's plasmon needs ε₁ near −3.5 and a small ε₂.", "From 2.13 eV to 3.73 eV, ε₁ is negative for one polarisation and positive for another, and that is the widest of several such stretches. But to count as hyperbolic it has to be larger in size than ε₂ in both, and no such range is 0.05 eV wide. Within that stretch it comes nearest at 2.56 eV, where ε is −2.5 + 8.0i at 40° from c and 3.5 + 11i at 34° from a."]}, "run_times": {"this_property": ["r²SCAN single point with independent-particle optics (9 atoms, 300 k-points, 180 bands, k·p interpolation between the k-points): 3.9 min on 4 vCPUs (AMD EPYC)."]}}